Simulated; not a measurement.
{"formula": "NaEuFeH6", "space_group": "F-43m", "property": "Mössbauer parameters", "of": {"nucleus": "151Eu"}, "method": {"name": "r²SCAN", "program": "dft", "known_error": "In our tests its isomer shifts missed 26 measured ones by 1.3 mm/s on average, of a range of 14."}, "notes": ["The parameters are for atoms at rest. Velocities are for the γ ray of 21.54 keV. The coupling is eQVzz, for the ground level's tabulated quadrupole moment Q of +903 mb (Stone, IAEA, INDC(NDS)-0833, 2021).", "The isomer shift is against EuF₃, from the density at the nucleus by a straight line that is fitted to the measured shifts of 26 sites. It spreads the shifts of Eu(II) about half as widely again as they are measured. For Eu(III) it has held only in oxides and a fluoride. Beside Cl and Br, r²SCAN left that ion partly divalent, and its shift 4 mm/s too low. We haven't compared this nucleus's calculated couplings with measured ones.", "Spin–orbit coupling is left out, which can move the gradients at and beside Eu. In our tests it moved some heavy elements' by next to nothing, and Bi's in Bi₂Se₃ by over half.", "The gradients are those of the magnetic state, whose order, uneven filling of the orbitals or slight distortion can give a site a gradient or an asymmetry that the structure's symmetry forbids.", "The remaining notes are on the crystal's structure and ground state.", "r²SCAN can make the volume of a compound of divalent Eu 5% too small.", "r²SCAN puts europium's filled 4f states too high, so the real gap may be much wider than r²SCAN's.", "r²SCAN can choose the wrong magnetic order, or give one to a crystal that really has none.", "r²SCAN puts the magnetic metals Cr, Fe and Co too low in energy beside many of their compounds, so this crystal's energy above the hull may be too high."], "caution": "The crystal's structure or ground state is in some doubt; see the notes after the results.", "values": {"sites": {"Eu": {"isomer_shift_mm_per_s": -7.5, "quadrupole_coupling_mm_per_s": 6.15, "Vzz_1e21_V_per_m2": 4.89, "asymmetry": 0, "Vzz_axis": "along ⟨111⟩"}}}, "structure": {"cell": {"a": 7.096}, "sites": [["Na", "4a", 0, 0, 0], ["Eu", "4b", 0.5, 0.5, 0.5], ["Fe", "4c", 0.25, 0.25, 0.25], ["H", "24g", 0.0264, 0.25, 0.25]], "relaxed_in": "r²SCAN", "starting_structure": "a calculated one, made by putting other elements into a structure from the Materials Project or the Crystallography Open Database and relaxing it with the learned potential PET-OMat"}, "ground_state": {"method": "r²SCAN", "program": "dft", "energy_above_hull_meV_per_atom": 3, "magnetic_order": "antiferromagnetic"}, "notes_on_the_results": {"notes": ["No hyperfine field is given, since in our tests at Eu and Gd its contact part was 3 to 8 times the whole measured field.", "The structure's symmetry would allow no gradient at Eu, but the magnetic order, or a distortion too slight to be shown, breaks that symmetry.", "The remaining notes are on the crystal's structure and ground state.", "In its magnetic order, a distortion strains the crystal by up to 0.2% and shifts atoms by up to 0.04 Å, which is averaged out in the structure that is given."]}, "run_times": {"this_property": ["r²SCAN single point with electric field gradients (18 atoms, 256 k-points, spin-polarised): 35 s on 16 vCPUs (Intel Xeon)."]}}